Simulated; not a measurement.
{"series": "The ions of FeFₙ(CO)4, in the gas", "what_changes": "the number of F ligands, n", "about": "These values are gathered from the members' own records, and the series may have further members that aren't given here. A pair of members is compared in the methods that have both. The methods disagree on it if two put it in opposite orders, each by more than any stated margin, and it's otherwise too close to tell if one is within that margin. Signs are counted likewise. A percentage is null where the mean size is within the margin. Agreement between methods doesn't show that they're right.", "quantities": [{"quantity": "the vertical ionisation energy, in eV", "methods_and_checks": ["Single points in PySCF, in a triple-zeta basis with diffuse functions (quadruple zeta for CCSD(T)), on ωB97X-D3(BJ) structures, with a shared spin–orbit shift and, unless the value is vertical, zero-point energy. A member may never have been made. The check that follows covers only the members that are marked as within it. On 24 measured vertical ionisation energies of transition metals' compounds (d⁰ and d¹⁰ halides and oxides, metallocenes and two carbonyls), ωB97M-V is off by a mean of 0.22 eV (2.3%), which passes the limit of 5% that was set beforehand, as do its trends."], "members": [{"member": "Fe(CO)4", "note": "The methods disagree on the spin of Fe(CO)4: the singlet is lower in B2GP-PLYP-D3(BJ), by up to 1.11 eV. The relaxed Fe(CO)4 is taken as the triplet in every method. In the reference determinant of B2GP-PLYP-D3(BJ), Fe(CO)4 is a mixture of spins (⟨S²⟩ is 2.44, against 2.00 for a pure triplet), which makes B2GP-PLYP-D3(BJ) less sure.", "ωB97M-V": 7.89, "PBE0-D3(BJ)": 8.25, "r²SCAN-D4": 8.56, "B2GP-PLYP-D3(BJ)": 8.41, "CCSD(T)": 8.18}, {"member": "FeF(CO)4", "note": "ωB97M-V lies 0.33 eV outside the other functionals' range for this value, so the main value is unsure. In smaller compounds of transition metals where it did so, CCSD(T) usually lay towards the others.", "ωB97M-V": 8.14, "PBE0-D3(BJ)": 8.47, "r²SCAN-D4": 8.58, "B2GP-PLYP-D3(BJ)": 9.12}, {"member": "FeF2(CO)4", "note": "The methods disagree on the spin of FeF2(CO)4: the quintet is lower in ωB97M-V, by up to 0.15 eV. The relaxed FeF2(CO)4 is taken as the singlet in every method.", "ωB97M-V": 9.48, "PBE0-D3(BJ)": 9.34, "r²SCAN-D4": 9.32, "B2GP-PLYP-D3(BJ)": 9.54}], "agreement": {"margin": 0.05, "all methods": {"on_each_member's_sign": {"agree": 3, "disagree": 0}, "on_each_pair's_order": {"agree": 2, "disagree": 0, "too_close_to_tell": 1}}, "PBE0-D3(BJ) against ωB97M-V": {"on_each_member's_sign": {"agree": 3, "disagree": 0}, "on_each_pair's_order": {"agree": 3, "disagree": 0}, "mean_difference": 0.183, "mean_absolute_difference_as_percent_of_the_mean_size": 3.3, "mean_absolute_difference_in_changes_between_members_as_percent_of_their_mean_size": 31.4}, "r²SCAN-D4 against ωB97M-V": {"on_each_member's_sign": {"agree": 3, "disagree": 0}, "on_each_pair's_order": {"agree": 2, "disagree": 0, "too_close_to_tell": 1}, "mean_difference": 0.317, "mean_absolute_difference_as_percent_of_the_mean_size": 5.0, "mean_absolute_difference_in_changes_between_members_as_percent_of_their_mean_size": 52.2}, "B2GP-PLYP-D3(BJ) against ωB97M-V": {"on_each_member's_sign": {"agree": 3, "disagree": 0}, "on_each_pair's_order": {"agree": 3, "disagree": 0}, "mean_difference": 0.52, "mean_absolute_difference_as_percent_of_the_mean_size": 6.1, "mean_absolute_difference_in_changes_between_members_as_percent_of_their_mean_size": 57.9}}}, {"quantity": "the adiabatic ionisation energy, in eV", "methods_and_checks": ["Single points in PySCF, in a triple-zeta basis with diffuse functions (quadruple zeta for CCSD(T)), on ωB97X-D3(BJ) structures, with a shared spin–orbit shift and, unless the value is vertical, zero-point energy. A member may never have been made. Each ion has the lowest form that any start reached. Other isomers weren't searched for, and may lie lower. The check that follows covers only the members that are marked as within it. On 23 measured adiabatic ionisation energies of transition metals' compounds (small oxides, carbonyls, Cp compounds and three monofluorides), ωB97M-V is off by a mean of 0.22 eV (2.9%), which passes the limit of 5% that was set beforehand, as do its trends."], "members": [{"member": "Fe(CO)4", "note": "It's within the check. The methods disagree on the spin of Fe(CO)4: the singlet is lower in B2GP-PLYP-D3(BJ), by up to 1.11 eV. The relaxed Fe(CO)4 is taken as the triplet in every method. The methods disagree on the spin of Fe(CO)4⁺: the quartet is lower in ωB97M-V, by up to 0.05 eV. The relaxed Fe(CO)4⁺ is taken as the doublet in every method. Its own record has more doubts.", "ωB97M-V": 6.96, "PBE0-D3(BJ)": 7.29, "r²SCAN-D4": 7.74, "B2GP-PLYP-D3(BJ)": 7.56, "CCSD(T)": 7.44}, {"member": "FeF(CO)4", "note": "The methods disagree on the spin of FeF(CO)4⁺: the singlet is lower in r²SCAN-D4, by up to 0.75 eV. The relaxed FeF(CO)4⁺ is taken as the quintet in every method. The methods disagree on the spin of FeF(CO)4⁺: the triplet is lower in r²SCAN-D4, by up to 0.14 eV. The relaxed FeF(CO)4⁺ is taken as the quintet in every method. Its own record has more doubts.", "ωB97M-V": 7.43, "PBE0-D3(BJ)": 7.9, "B2GP-PLYP-D3(BJ)": 8.56}, {"member": "FeF2(CO)4", "note": "The methods disagree on the spin of FeF2(CO)4: the quintet is lower in ωB97M-V, by up to 0.15 eV. The relaxed FeF2(CO)4 is taken as the singlet in every method. The methods disagree on the spin of FeF2(CO)4⁺: the doublet is lower in r²SCAN-D4, by up to 0.43 eV. The relaxed FeF2(CO)4⁺ is taken as the sextet in every method. Its own record has more doubts.", "ωB97M-V": 8.35, "PBE0-D3(BJ)": 8.41, "B2GP-PLYP-D3(BJ)": 8.42}]}, {"quantity": "the adiabatic electron affinity, in eV", "methods_and_checks": ["Single points in PySCF, in a triple-zeta basis with diffuse functions (quadruple zeta for CCSD(T)), on ωB97X-D3(BJ) structures, with a shared spin–orbit shift and, unless the value is vertical, zero-point energy. A member may never have been made. Each ion has the lowest form that any start reached. Other isomers weren't searched for, and may lie lower. The check that follows covers only the members that are marked as within it. On 36 measured adiabatic electron affinities of transition metals' compounds (mostly oxides and carbonyls, with only two halides), ωB97M-V is off by a mean of 0.20 eV (9.8%), which passes the limit of 12% that was set beforehand, as do its trends."], "members": [{"member": "Fe(CO)4", "note": "The methods disagree on the spin of Fe(CO)4: the singlet is lower in B2GP-PLYP-D3(BJ), by up to 1.11 eV. The relaxed Fe(CO)4 is taken as the triplet in every method. ωB97M-V is 0.45 eV from CCSD(T) for this value, so the main value is unsure. Its own record has more doubts.", "ωB97M-V": 1.92, "PBE0-D3(BJ)": 2.18, "r²SCAN-D4": 2.58, "B2GP-PLYP-D3(BJ)": 2.08, "CCSD(T)": 2.38}, {"member": "FeF(CO)4", "note": "The double hybrid lies 0.87 eV outside the other functionals' range for this value. Either side may be wrong, as where one determinant describes a species badly.", "ωB97M-V": 2.04, "PBE0-D3(BJ)": 2.28, "r²SCAN-D4": 2.67, "B2GP-PLYP-D3(BJ)": 3.54}, {"member": "FeF2(CO)4", "note": "FeF2(CO)4⁻ has 1 stretched or broken Fe–F bond (2.81 Å) and 1 new F–C contact at a bonding distance (1.43 Å). So this value isn't comparable with an intact ion's. The methods disagree on the spin of FeF2(CO)4: the quintet is lower in ωB97M-V, by up to 0.15 eV. The relaxed FeF2(CO)4 is taken as the singlet in every method. ωB97M-V lies 0.61 eV outside the other functionals' range for this value, so the main value is unsure. In smaller compounds of transition metals where it did so, CCSD(T) usually lay towards the others. Its own record has more doubts.", "ωB97M-V": 1.96, "PBE0-D3(BJ)": 2.57, "r²SCAN-D4": 2.62, "B2GP-PLYP-D3(BJ)": 2.69}], "agreement": {"margin": 0.05, "all methods": {"on_each_member's_sign": {"agree": 3, "disagree": 0}, "on_each_pair's_order": {"agree": 1, "disagree": 1, "too_close_to_tell": 1}}, "PBE0-D3(BJ) against ωB97M-V": {"on_each_member's_sign": {"agree": 3, "disagree": 0}, "on_each_pair's_order": {"agree": 1, "disagree": 1, "too_close_to_tell": 1}, "mean_difference": 0.37, "mean_absolute_difference_as_percent_of_the_mean_size": 18.7, "mean_absolute_difference_in_changes_between_members_as_percent_of_their_mean_size": 308.3}, "r²SCAN-D4 against ωB97M-V": {"on_each_member's_sign": {"agree": 3, "disagree": 0}, "on_each_pair's_order": {"agree": 1, "disagree": 0, "too_close_to_tell": 2}, "mean_difference": 0.65, "mean_absolute_difference_as_percent_of_the_mean_size": 32.9, "mean_absolute_difference_in_changes_between_members_as_percent_of_their_mean_size": 25.0}, "B2GP-PLYP-D3(BJ) against ωB97M-V": {"on_each_member's_sign": {"agree": 3, "disagree": 0}, "on_each_pair's_order": {"agree": 2, "disagree": 0, "too_close_to_tell": 1}, "mean_difference": 0.797, "mean_absolute_difference_as_percent_of_the_mean_size": 40.4, "mean_absolute_difference_in_changes_between_members_as_percent_of_their_mean_size": 1116.7}}}, {"quantity": "the peak of the total cross section for ionisation by electrons, in Å²", "methods_and_checks": ["The binary-encounter-Bethe (BEB) model, on PySCF's Hartree–Fock orbitals with its threshold moved to DFT's ionisation energy, or on G₀W₀'s levels from ωB97X-D3(BJ). Both have core potentials beyond Ne. On 1 measured peak cross section of a transition metal's compound, BEB on Hartree–Fock's levels is off by 0.30 Å² (2.0%), but that is too few to judge."], "members": [{"member": "Fe(CO)4", "note": "The methods disagree on the spin of Fe(CO)4: the singlet is lower in B2GP-PLYP-D3(BJ), by up to 1.11 eV. The relaxed Fe(CO)4 is taken as the triplet in every method. In the reference determinant of B2GP-PLYP-D3(BJ), Fe(CO)4 is a mixture of spins (⟨S²⟩ is 2.44, against 2.00 for a pure triplet), which makes B2GP-PLYP-D3(BJ) less sure.", "BEB on Hartree–Fock's levels": 12.8, "BEB on G₀W₀'s levels": 16.0}, {"member": "FeF(CO)4", "BEB on Hartree–Fock's levels": 13.5, "BEB on G₀W₀'s levels": 16.9}, {"member": "FeF2(CO)4", "note": "The methods disagree on the spin of FeF2(CO)4: the quintet is lower in ωB97M-V, by up to 0.15 eV. The relaxed FeF2(CO)4 is taken as the singlet in every method.", "BEB on Hartree–Fock's levels": 14.5, "BEB on G₀W₀'s levels": 18.0}], "agreement": {"BEB on G₀W₀'s levels against BEB on Hartree–Fock's levels": {"on_each_member's_sign": {"agree": 3, "disagree": 0}, "on_each_pair's_order": {"agree": 3, "disagree": 0}, "mean_difference": 3.37, "mean_absolute_difference_as_percent_of_the_mean_size": 24.8, "mean_absolute_difference_in_changes_between_members_as_percent_of_their_mean_size": 17.6}}}, {"quantity": "the mean static electronic polarisability, in Å³", "methods_and_checks": ["ωB97M-V without its VV10 term, in PySCF, with all electrons in x2c-TZVPPall and diffuse functions. The polarisability is the electronic part alone, from the dipole in small static fields. The check that follows covers only the members that are marked as within it. On 16 measured polarisabilities (of hydrides, halides, three metallocenes and OsO4), ωB97M-V is off by a mean of 0.31 Å³ (3.6%), which passes the limit of 6% that was set beforehand, as do its trends."], "members": [{"member": "Fe(CO)4", "note": "The methods disagree on the spin of Fe(CO)4: the singlet is lower in B2GP-PLYP-D3(BJ), by up to 1.11 eV. The relaxed Fe(CO)4 is taken as the triplet in every method. In the reference determinant of B2GP-PLYP-D3(BJ), Fe(CO)4 is a mixture of spins (⟨S²⟩ is 2.44, against 2.00 for a pure triplet), which makes B2GP-PLYP-D3(BJ) less sure.", "ωB97M-V": 14.2}, {"member": "FeF(CO)4", "ωB97M-V": 12.9}, {"member": "FeF2(CO)4", "note": "The methods disagree on the spin of FeF2(CO)4: the quintet is lower in ωB97M-V, by up to 0.15 eV. The relaxed FeF2(CO)4 is taken as the singlet in every method.", "ωB97M-V": 12.3}]}]}